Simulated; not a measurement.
{"material": "amorphous Mg₀.₅P₀.₅O₁.₀₇N₀.₄₆ on GaN", "family": "amorphous insulators on GaN and silicon carbide", "design": {"channel": "GaN", "host": "P", "guest": "Mg", "share": 0.5, "nitrogen": 0.3}, "what": "one cell of amorphous Mg₀.₅P₀.₅O₁.₀₇N₀.₄₆", "formula": "Mg24N22O51P24", "method": "Quenched from the melt with the learned potential PET-MAD, which also gave the vibrations, and relaxed with its cell in r²SCAN (our DFT code). The gap with vibrations is from one snapshot, so its difference from the gap at rest is noisy. A gap is at Γ. It passes over one filled level for every 20 anions, and up to as many empty ones that are spread over fewer than ten atoms. The optical permittivity is from r²SCAN in VASP.", "check_against_measurements": {"summary": "Barriers for holes were compared with 18 photoemission values from three groups, mostly of simple oxides on GaN. A change of insulator within one group's values was 0.63 eV off, against 1.03 eV for predicting no change, but among the metal oxides alone it was hardly better than predicting no change. Barriers for electrons failed the same check (1.6 eV off, no better than no change), and oxynitrides, the interface's own dipole and the other properties are unchecked.", "properties": {"barrier for holes": {"bar": "missed, with an error in a change of 0.63 eV, where 0.5 was allowed and predicting no change gives 1.03", "least_change_taken_as_resolved": "0.65 eV"}}, "failed": {"barrier for electrons": "an error in a change of 1.63 eV, against a bar of 0.50 and 1.60 for predicting no change"}}, "known_limit": "Against 12 measured cases on GaN and SiC, ten of this method's conduction edges were within about 0.8 eV, as often high as low. MgO's was about 3 eV too low, and that of an oxide of Al and Ti 1.5 eV too high. So a change in the barrier for electrons between insulators was no better than predicting none.", "caveats": ["By our own rule, a cell is partly crystallised if its cations' strongest Bragg peak is over half a perfect crystal's. Glassy ones have 0.15 to 0.4 of it, and some lie between.", "The hybrid's gaps of these glasses can miss those of real films by about 2 eV either way. Silica's is 9.9 eV against a measured 8.9 (Afanas'ev and Stesmans, 2000), and MgO's barriers on GaN are 2.3 eV for holes and 0.1 for electrons, against a measured 1.2 and 2.8 (Supardan and colleagues, 2019)."], "quench_ps": 15.0, "partly_crystallised": false, "density_g_cm3": 2.354, "optical_permittivity_zz": 2.455, "gap_ev": {"r2scan": 4.103, "hse06": 5.062, "dielectric_dependent_pbe0": 7.233, "dielectric_dependent_pbe0_with_vibrations": 7.078}, "cations": {"Mg": {"anions_around": 4.333, "median_bond_angstrom": 2.055}, "P": {"anions_around": 3.917, "median_bond_angstrom": 1.585}}, "largest_force_left_ev_angstrom": 0.02, "structure_from_learned_potential": {"lattice_angstrom": [[12.03, 0.0, 0.0], [0.0, 12.03, 0.0], [0.0, 0.0, 12.03]], "sites_fractional": [["N", 0.4302, 0.3237, 0.5721], ["O", 0.6706, 0.9589, 0.0431], ["N", 0.8569, 0.3689, 0.9497], ["O", 0.5764, 0.7974, 0.1466], ["N", 0.03, 0.7115, 0.9794], ["O", 0.7018, 0.3849, 0.2106], ["O", 0.118, 0.906, 0.3183], ["P", 0.1998, 0.8345, 0.2606], ["P", 0.3372, 0.6912, 0.9117], ["O", 0.7885, 0.1847, 0.8567], ["O", 0.9541, 0.7057, 0.1878], ["N", 0.8238, 0.1865, 0.0708], ["O", 0.8075, 0.5333, 0.7665], ["N", 0.209, 0.2849, 0.3933], ["Mg", 0.0962, 0.8266, 0.7424], ["N", 0.5835, 0.851, 0.5843], ["P", 0.2811, 0.7913, 0.5785], ["Mg", 0.0725, 0.939, 0.4705], ["P", 0.9402, 0.288, 0.5402], ["P", 0.9181, 0.7781, 0.9353], ["O", 0.4912, 0.5097, 0.6512], ["P", 0.5478, 0.7629, 0.8258], ["P", 0.5753, 0.8814, 0.0485], ["Mg", 0.3645, 0.3265, 0.7344], ["P", 0.7809, 0.2556, 0.9598], ["P", 0.8884, 0.8843, 0.6814], ["Mg", 0.8174, 0.6894, 0.7703], ["O", 0.8916, 0.8758, 0.0059], ["O", 0.6535, 0.1365, 0.2795], ["Mg", 0.5589, 0.8132, 0.3127], ["Mg", 0.7801, 0.5235, 0.9363], ["Mg", 0.1157, 0.5745, 0.9172], ["O", 0.5232, 0.8874, 0.7876], ["O", 0.4489, 0.6896, 0.3256], ["P", 0.6624, 0.5006, 0.1872], ["P", 0.9602, 0.1863, 0.0968], ["Mg", 0.6862, 0.2349, 0.1612], ["O", 0.0583, 0.4361, 0.9642], ["O", 0.7294, 0.803, 0.3361], ["N", 0.8749, 0.5975, 0.4277], ["P", 0.6318, 0.0609, 0.3755], ["N", 0.4397, 0.6877, 0.8212], ["Mg", 0.462, 0.158, 0.5424], ["N", 0.3123, 0.5319, 0.371], ["O", 0.6244, 0.4639, 0.8788], ["Mg", 0.2887, 0.4066, 0.4831], ["O", 0.0639, 0.1241, 0.7509], ["O", 0.9427, 0.2492, 0.4222], ["N", 0.0034, 0.3234, 0.7894], ["P", 0.4927, 0.9102, 0.6579], ["Mg", 0.4714, 0.5206, 0.323], ["O", 0.4622, 0.9283, 0.0272], ["Mg", 0.8328, 0.9988, 0.0811], ["Mg", 0.9394, 0.465, 0.7145], ["N", 0.0011, 0.8722, 0.6118], ["O", 0.3883, 0.6892, 0.031], ["O", 0.6569, 0.6487, 0.5526], ["O", 0.6921, 0.5756, 0.2884], ["P", 0.2203, 0.1649, 0.4346], ["O", 0.2381, 0.5099, 0.6218], ["O", 0.4777, 0.0321, 0.6454], ["Mg", 0.65, 0.5212, 0.7198], ["P", 0.3323, 0.664, 0.3838], ["O", 0.0166, 0.2286, 0.98], ["O", 0.5518, 0.462, 0.4487], ["N", 0.2078, 0.7167, 0.6699], ["O", 0.5911, 0.7784, 0.9495], ["Mg", 0.0549, 0.3081, 0.3241], ["Mg", 0.3223, 0.8518, 0.0605], ["O", 0.3045, 0.8884, 0.2153], ["N", 0.8237, 0.9955, 0.6952], ["O", 0.6475, 0.3917, 0.6103], ["O", 0.9117, 0.8685, 0.4041], ["O", 0.2187, 0.8825, 0.5249], ["P", 0.6701, 0.7553, 0.6202], ["O", 0.55, 0.97, 0.3526], ["O", 0.9904, 0.0676, 0.1097], ["Mg", 0.5405, 0.6486, 0.0758], ["O", 0.5328, 0.5091, 0.1741], ["P", 0.5282, 0.414, 0.5684], ["N", 0.938, 0.8107, 0.8034], ["O", 0.2141, 0.2746, 0.7354], ["P", 0.0932, 0.2436, 0.726], ["O", 0.2686, 0.799, 0.91], ["O", 0.3299, 0.1138, 0.4643], ["O", 0.1401, 0.7996, 0.1406], ["P", 0.809, 0.904, 0.3417], ["N", 0.0559, 0.6074, 0.5393], ["P", 0.9867, 0.3439, 0.9217], ["O", 0.6138, 0.1267, 0.4845], ["N", 0.9263, 0.4215, 0.5499], ["Mg", 0.8991, 0.1288, 0.7569], ["N", 0.4633, 0.3112, 0.8624], ["P", 0.9745, 0.5219, 0.467], ["O", 0.8234, 0.9591, 0.2333], ["O", 0.1212, 0.0928, 0.4502], ["N", 0.6429, 0.7115, 0.7509], ["O", 0.1218, 0.5938, 0.1292], ["N", 0.6513, 0.2843, 0.9923], ["O", 0.7021, 0.5608, 0.0815], ["O", 0.7484, 0.9999, 0.4185], ["O", 0.8576, 0.2186, 0.609], ["Mg", 0.9319, 0.7408, 0.5143], ["Mg", 0.7154, 0.5318, 0.4556], ["P", 0.1428, 0.5968, 0.6401], ["Mg", 0.7566, 0.0851, 0.5734], ["O", 0.0751, 0.5669, 0.7468], ["Mg", 0.1632, 0.5619, 0.2859], ["O", 0.3727, 0.8518, 0.6589], ["N", 0.803, 0.7824, 0.6242], ["P", 0.5725, 0.3497, 0.9068], ["O", 0.2714, 0.5877, 0.8831], ["O", 0.0472, 0.4716, 0.3692], ["O", 0.9962, 0.2699, 0.1825], ["P", 0.0541, 0.7001, 0.1112], ["Mg", 0.8303, 0.6717, 0.2843], ["O", 0.0617, 0.2664, 0.5968], ["N", 0.2251, 0.719, 0.3238], ["Mg", 0.3714, 0.6118, 0.6725], ["N", 0.3525, 0.7035, 0.5121], ["O", 0.8243, 0.6881, 0.9341]]}, "structure_after_r2scan": {"lattice_angstrom": [[11.719, -0.068, -0.186], [-0.068, 12.024, 0.276], [-0.186, 0.276, 12.276]], "sites_fractional": [["N", 0.4295, 0.3229, 0.5756], ["O", 0.6731, 0.9559, 0.0344], ["N", 0.8558, 0.3641, 0.9492], ["O", 0.5727, 0.795, 0.1377], ["N", 0.0338, 0.7091, 0.9852], ["O", 0.7, 0.3836, 0.2097], ["O", 0.1304, 0.9128, 0.3045], ["P", 0.2109, 0.8365, 0.2556], ["P", 0.3312, 0.6935, 0.9026], ["O", 0.7858, 0.1781, 0.8654], ["O", 0.9531, 0.7141, 0.1851], ["N", 0.8277, 0.1812, 0.075], ["O", 0.8107, 0.533, 0.7745], ["N", 0.203, 0.2916, 0.4008], ["Mg", 0.1152, 0.8265, 0.7466], ["N", 0.5915, 0.8631, 0.5872], ["P", 0.2868, 0.7911, 0.5708], ["Mg", 0.0751, 0.9359, 0.4562], ["P", 0.9305, 0.2891, 0.549], ["P", 0.9237, 0.7799, 0.9327], ["O", 0.4918, 0.5074, 0.6522], ["P", 0.5503, 0.7627, 0.8231], ["P", 0.5738, 0.8792, 0.0376], ["Mg", 0.3633, 0.3251, 0.7327], ["P", 0.7806, 0.2491, 0.9631], ["P", 0.8984, 0.8823, 0.6796], ["Mg", 0.8237, 0.6886, 0.7722], ["O", 0.8978, 0.8801, 0.9939], ["O", 0.6454, 0.138, 0.2764], ["Mg", 0.5506, 0.8183, 0.2964], ["Mg", 0.7809, 0.5223, 0.9404], ["Mg", 0.1067, 0.5809, 0.906], ["O", 0.5281, 0.8884, 0.7843], ["O", 0.456, 0.6861, 0.3303], ["P", 0.6589, 0.4998, 0.1866], ["P", 0.9681, 0.1821, 0.103], ["Mg", 0.6913, 0.2347, 0.1615], ["O", 0.0568, 0.4424, 0.9628], ["O", 0.7271, 0.8053, 0.3295], ["N", 0.8704, 0.6047, 0.4304], ["P", 0.6267, 0.0589, 0.3711], ["N", 0.4372, 0.6892, 0.8186], ["Mg", 0.4637, 0.1622, 0.5405], ["N", 0.3136, 0.5325, 0.3828], ["O", 0.6227, 0.462, 0.882], ["Mg", 0.2856, 0.407, 0.4934], ["O", 0.0547, 0.1212, 0.7678], ["O", 0.9287, 0.2526, 0.434], ["N", 0.0064, 0.3241, 0.7968], ["P", 0.498, 0.9168, 0.6567], ["Mg", 0.4709, 0.5167, 0.3257], ["O", 0.4579, 0.9245, 0.0098], ["Mg", 0.8394, 0.9935, 0.0777], ["Mg", 0.9358, 0.4625, 0.7161], ["N", 0.0111, 0.8728, 0.6109], ["O", 0.3807, 0.6942, 0.0217], ["O", 0.6518, 0.6572, 0.5537], ["O", 0.6933, 0.5737, 0.2831], ["P", 0.2142, 0.1681, 0.4346], ["O", 0.2388, 0.5073, 0.6294], ["O", 0.4833, 0.0392, 0.6471], ["Mg", 0.6509, 0.5188, 0.7253], ["P", 0.3389, 0.6639, 0.3894], ["O", 0.0266, 0.2341, 0.9921], ["O", 0.5569, 0.4629, 0.4565], ["N", 0.2143, 0.7157, 0.6632], ["O", 0.5931, 0.775, 0.9457], ["Mg", 0.0412, 0.3089, 0.3333], ["Mg", 0.3124, 0.8507, 0.0502], ["O", 0.3206, 0.8829, 0.2069], ["N", 0.8273, 0.9895, 0.6913], ["O", 0.6496, 0.3883, 0.6249], ["O", 0.9156, 0.8696, 0.4005], ["O", 0.2229, 0.8786, 0.5085], ["P", 0.6717, 0.7591, 0.6213], ["O", 0.5429, 0.9674, 0.3493], ["O", 0.0013, 0.0633, 0.1111], ["Mg", 0.5357, 0.6474, 0.0707], ["O", 0.5254, 0.5088, 0.1769], ["P", 0.5306, 0.4132, 0.5751], ["N", 0.9506, 0.8089, 0.803], ["O", 0.2143, 0.2643, 0.74], ["P", 0.089, 0.2391, 0.7362], ["O", 0.2576, 0.8002, 0.8908], ["O", 0.3251, 0.114, 0.4671], ["O", 0.1486, 0.7984, 0.1376], ["P", 0.8088, 0.9068, 0.3373], ["N", 0.0601, 0.6085, 0.5338], ["P", 0.989, 0.3446, 0.9252], ["O", 0.612, 0.1212, 0.4768], ["N", 0.9224, 0.4234, 0.5557], ["Mg", 0.8865, 0.1217, 0.7631], ["N", 0.4533, 0.3104, 0.868], ["P", 0.9698, 0.5242, 0.4701], ["O", 0.8231, 0.9664, 0.231], ["O", 0.1112, 0.0944, 0.4373], ["N", 0.6431, 0.7104, 0.7499], ["O", 0.1181, 0.5912, 0.1471], ["N", 0.6497, 0.2774, 0.9944], ["O", 0.6958, 0.5597, 0.0794], ["O", 0.749, 0.9982, 0.4124], ["O", 0.8449, 0.22, 0.6167], ["Mg", 0.9342, 0.742, 0.5176], ["Mg", 0.7081, 0.5487, 0.4548], ["P", 0.1444, 0.5975, 0.6385], ["Mg", 0.7581, 0.0782, 0.5667], ["O", 0.0709, 0.5712, 0.7405], ["Mg", 0.1598, 0.5634, 0.3009], ["O", 0.3752, 0.8576, 0.6506], ["N", 0.8094, 0.7798, 0.626], ["P", 0.5679, 0.3472, 0.9102], ["O", 0.2655, 0.588, 0.8805], ["O", 0.0361, 0.4722, 0.3752], ["O", 0.0011, 0.2589, 0.1921], ["P", 0.0562, 0.6986, 0.1156], ["Mg", 0.8309, 0.6769, 0.2825], ["O", 0.0538, 0.2612, 0.6077], ["N", 0.2303, 0.7218, 0.3263], ["Mg", 0.3756, 0.6115, 0.6732], ["N", 0.3625, 0.7047, 0.5133], ["O", 0.8249, 0.6909, 0.9319]]}, "run_times": ["r²SCAN and HSE06 on the channel's crystal in our DFT code (4 atoms): 11 s on 16 vCPUs (Intel Xeon).", "melt, quench and vibrations of the glass with PET-MAD, 6 runs (121 atoms): 2,279 to 2,844 s each on 4 vCPUs (AMD EPYC).", "r²SCAN relaxation of the glass in our DFT code, 5 runs (121 atoms): 239 to 877 s each on 16 vCPUs (Intel Xeon).", "levels of the glass in our DFT code, once with HSE06 and twice with dielectric-dependent PBE0, 5 runs (121 atoms): 383 to 745 s each on 16 vCPUs (Intel Xeon).", "r²SCAN relaxation of the glass in our DFT code, with no result: 961 s on 16 vCPUs (Intel Xeon).", "melt and quench of the insulator on the channel with PET-MAD, 10 runs (307 atoms): 834 to 2,052 s each on 16 vCPUs (AMD EPYC, Intel Xeon).", "r²SCAN relaxation of the stack in our DFT code, 10 runs (397 atoms): 475 to 2,145 s each on 16 vCPUs (Intel Xeon)."]}